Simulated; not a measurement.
{"formula": "CrBO3", "space_group": "R-3c", "property": "refractive index and optical absorption", "method": {"name": "r²SCAN+U by independent particles, moved to HSE06's gap, without excitons, local fields, phonons or spin–orbit coupling", "program": "dft", "known_error": "We have no test on magnets, and in our tests on 54 other crystals with direct gaps over 1.2 eV, it missed the refractive index measured below the gap by 3% on average."}, "notes": ["In a magnet one shift for all transitions is crude, and those within an ion's own shell, which colour many such crystals, are missing.", "The onsets share the error of HSE06's gap. In our tests on 44 magnetic insulators of 3d metals, HSE06 missed the measured gap, mostly an edge of absorption, by 0.7 eV on average, and was usually too wide.", "Coordinates of k are in the reciprocal axes of the conventional cell.", "The remaining notes are on the crystal's structure and ground state.", "In our tests on oxides, the gap in r²SCAN with a U missed measured ones by 0.5 eV on average, and was about as often too wide as too narrow.", "r²SCAN+U can choose the wrong magnetic order, or give one to a crystal that really has none."], "caution": "The crystal's structure or ground state is in some doubt; see the notes after the results.", "values": {"refractive_index_at_long_wavelengths": 1.97, "electronic_permittivity": 3.9, "refractive_index_at_589_nm": 2.01, "refractive_index_at_589_nm_by_polarisation": {"across c": 2.04, "along c": 1.96}, "birefringence_at_long_wavelengths": 0.076, "birefringence_at_589_nm": 0.08, "abbe_number": 35, "onset_of_direct_absorption_at_1_per_μm_eV": 4.47, "onset_above_band_gap_eV": 0.23, "onset_of_direct_absorption_at_10_per_μm_eV": 5.07, "direct_absorption_at_589_nm_per_μm": 0, "efficiency_of_an_ideal_solar_cell_0.5_μm_thick_by_direct_absorption_percent": 0.0}, "structure": {"cell": {"a": 4.585, "c": 14.306}, "sites": [["Cr", "6b", 0, 0, 0], ["B", "6a", 0, 0, 0.25], ["O", "18e", 0.3, 0, 0.25]], "relaxed_in": "r²SCAN+U (U = 1 eV on Cr)", "starting_structure": "a measured one from the Crystallography Open Database"}, "ground_state": {"method": "r²SCAN+U", "program": "dft", "energy_above_hull_meV_per_atom": 0, "magnetic_order": "ferromagnetic", "kind_of_order_is_decided_in_this_method": false}, "notes_on_the_results": {"notes": ["Every transition is moved up by 1.52 eV, which makes the least direct gap 4.30 eV, as in HSE06. The band gap in HSE06 is 4.24 eV, and without phonons nothing is absorbed between the two.", "The transition across r²SCAN+U's least direct gap, at the zone-boundary point k = (0, 0.5, 1), is forbidden or nearly so: its Kane energy 2|p|²/m is under 0.01 eV. The first transition at that point whose mean Kane energy is 1 eV or more lies 1.49 eV higher.", "Some polarisation reaches 1 per μm at 4.37 eV, and at 4.50 eV all of them do, a spread of 0.13 eV. By axis, it is first reached at 4.50 eV across c and 4.37 eV along c.", "Up to 11 eV, the mean ε₂, smoothed, has peaks of 1.7 at 5.5 eV and 5.3 at 8.4 eV.", "The remaining notes are on the crystal's structure and ground state.", "The magnetic order is undecided, since the lowest states are too close to rank with confidence.", "The gap depends on the order: in r²SCAN+U and on the same k-points, another state, with opposed spins and no net moment, has a gap that is 0.26 eV wider."]}, "run_times": {"this_property": ["HSE06 single point with band energies (10 atoms, 108 k-points, bands at 2 k-points, spin-polarised): 44 s on 16 vCPUs (AMD EPYC).", "r²SCAN+U single point with independent-particle optics, 2 runs (10 atoms, 448 k-points, spin-polarised): 29 s (1 k-point for the optics, 25 empty bands) and 9.1 min (34 empty bands) on 4 vCPUs (AMD EPYC).", "Together these used 50 vCPU-minutes."]}}